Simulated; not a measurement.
{"formula": "Pr5Si4", "space_group": "P4_12_12", "property": "magnetic ground state among collinear orders", "method": {"name": "r²SCAN", "program": "our DFT code", "known_error": "On metals with no moment on V to Ni or in an f shell in our tests, it told rightly whether a magnet has a net moment or is an antiferromagnet in 4 of 7, gave moments to 7 of 18 that have no magnetic order, and made weak magnets' moments several times too large. Its competing phases and elements may have used any of our builds. Put on one zero, their energies agreed within 0.13 meV per atom in nine of ten, but about one magnetic run in fifty ended in another state."}, "notes": ["The moments are spins alone, and a site's is that within a sphere whose radius is about 0.4 of its atom's shortest bond.", "A label such as Pr1 counts that element's sites, in the structure's order.", "The polarisation is averaged over about 0.1 eV.", "Pr is calculated as trivalent, with its 4f electrons held in the core, so their moment and levels are left out. Its PAW file is pslibrary's, regenerated with an added f projector that was set by agreement with VASP."], "caution": "Some of these results are doubtful; see the notes after them.", "structure": {"cell": {"a": 7.959, "c": 15.393}, "sites": [["Pr", "4a", 0.191, 0.191, 0], ["Pr", "8b", 0.0103, 0.6215, 0.6977], ["Pr", "8b", 0.0204, 0.1272, 0.6249], ["Si", "8b", 0.0781, 0.2887, 0.809], ["Si", "8b", 0.169, 0.803, 0.9532]], "relaxed_in": "r²SCAN", "starting_structure": "a measured one from the Crystallography Open Database"}, "values": {"magnetic_order_without_4f_moments": "ferromagnetic", "kind_of_order_is_decided_in_this_method": true, "net_moment_without_4f_moments_μB_per_formula_unit": 1.96, "magnetisation_without_4f_moments_T": 0.094, "site_moments_without_4f_moments_μB": {"Pr1": 0.25, "Pr2": 0.15, "Pr3": 0.11}, "spin_polarisation_at_fermi_level_percent_without_4f_moments": 21, "list_of_orders": [{"order": "parallel spins", "energy_meV_per_magnetic_atom": 0}, {"order": "parallel spins with another filling of the orbitals", "energy_meV_per_magnetic_atom": 5.1}, {"order": "spins opposed in 1/4 of the Pr1–Pr1 pairs at 5.62 Å (0.2 μB on only half of the Pr)", "energy_meV_per_magnetic_atom": 5.5}, {"order": "no moments", "energy_meV_per_magnetic_atom": 11.6}]}, "measured": ["The measured magnetic order is ferromagnetic, at low temperature (quoted by de la Venta et al., Journal of Magnetism and Magnetic Materials, 2013). The calculation holds the 4f electrons of Pr in the core, and so leaves out their moments.", "A real order can be non-collinear, or repeat over a longer distance than any of the few arrangements that are calculated."], "ground_state": {"method": "r²SCAN", "program": "our DFT code", "energy_above_hull_meV_per_atom": 0}, "notes_on_the_results": {"notes": ["By their coarse meshes of k-points, the list's energies can be several meV off.", "Its only moments lie outside the 4f shells of Pr. The real crystal's order would be set by the 4f moments, which are left out.", "DFT often gives a metal weak moments, outside its 4f shells, that the real one lacks, so this one's may not be real. In the real crystal, ordered 4f spins can induce such weak moments, and set their order.", "This is the lowest state found from six collinear starts. The list's distances and energies, per magnetic atom, are from rougher runs with fewer k-points, on the structure relaxed from parallel spins. With the two compared states relaxed and with the full k-points, the best other state lies 4.1 meV per magnetic atom higher. Most of the moment lies outside the spheres of the atoms that count as magnetic, so these energies aren't couplings between those atoms' spins. The atoms that count as magnetic here are 3/5 of the Pr."]}}